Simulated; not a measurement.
{"formula": "FeMo3S4", "space_group": "P-1", "property": "altermagnetism and spin splitting", "method": {"name": "r²SCAN", "program": "dft", "known_error": "Its classing of a given order agreed with a second analysis for all 137 antiferromagnets in our tests, so it is as sure as the calculated order and structure."}, "notes": ["The remaining notes are on the crystal's structure and ground state.", "r²SCAN's large moments can open a gap in a chalcogenide or pnictide of Fe, Co or Ni that is really a metal, as FeSe is, though a real gap may also be over twice as wide.", "r²SCAN can choose the wrong magnetic order, or give one to a crystal that really has none.", "r²SCAN puts the magnetic metals Cr, Fe and Co too low in energy beside many of their compounds, so this crystal's energy above the hull may be too high."], "structure": {"cell": {"a": 6.486, "b": 6.517, "c": 6.527, "alpha": 98.12, "beta": 91.66, "gamma": 95.43}, "sites": [["Fe", "2i", -0.0119, 0.1486, 0.4102], ["Mo", "2i", 0.2256, 0.4107, 0.0476], ["Mo", "2i", 0.4163, 0.5376, 0.728], ["Mo", "2i", 0.4558, 0.7765, 0.0989], ["S", "2i", 0.1394, 0.7223, 0.8885], ["S", "2i", 0.2042, 0.187, 0.7122], ["S", "2i", 0.2658, 0.6397, 0.3819], ["S", "2i", 0.3608, 0.1401, 0.2262]], "relaxed_in": "r²SCAN", "starting_structure": "a measured one from the Crystallography Open Database"}, "values": {"is_altermagnet": false, "largest_spin_moment_within_a_sphere_μB": 3.28}, "ground_state": {"method": "r²SCAN", "program": "dft", "energy_above_hull_meV_per_atom": 23, "magnetic_order": "antiferromagnetic"}, "notes_on_the_results": {"notes": ["In the calculated order, spins are parallel out to 2.42 Å, and opposed in all of the Fe–Fe pairs at 4.55 Å and in none at 5.44 Å. The real crystal's pattern can be another.", "It isn't an altermagnet, since a translation takes one spin's atoms to the other's, which makes the two spins' bands the same at every k-point. None of the orders that were searched is one."]}}